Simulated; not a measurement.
{"material": "amorphous Hf₅₇Zr₂₃Ta₁₅Si₅ oxide", "family": "amorphous high-κ oxides", "design": {"base": "Hf", "second": "Zr", "second_percent": 23, "third": "Si", "third_percent": 5, "fourth": "Ta", "fourth_percent": 15, "nitrogen": 0}, "nominal_atomic_percent": {"Hf": 18.54, "O": 67.48, "Si": 1.63, "Ta": 4.88, "Zr": 7.48}, "method": "One cell of this glass, which learned potentials quenched from the melt and DFT then relaxed. One cell's values scatter about the glass's. Springs kept the hot anions from pairing. So fast a quench leaves more disorder than a real glass has, and the composition may really crystallise or unmix. VASP then calculated the cells in r²SCAN+rVV10 at one k-point, without spin. A learned potential proposes how the ions follow a strain or a field, and directions in which it slides are pinned. That can leave one cell's modulus a fifth too high. The moduli are Voigt's averages, an upper bound. Neighbours are counted within 1.32 times the cation's usual distance to its three nearest anions, and their means are over the cations. The mean bond length averages each kind of bond's median. The formation energy is from the elements' crystals and molecules, with no correction. The electrons' responses are plain r²SCAN's. The spectrum is of independent electrons on a finer mesh, with the empty bands raised by HSE06's shift. Tauc's line is fitted where α is 30,000 to 200,000 per cm, and no gap is given where it ends well below the cells' lowest transitions. The index is at 633 nm, from ε∞ in a finite field, with that spectrum's dispersion.", "check_against_measurements": {"summary": "Against measurements on dense films and bulk glasses of oxides and oxynitrides, this method's mean error, and its root-mean-square error in a change, were: density 1% low and 5% (45 cases); Young's modulus 18% low and 21% (29 cases); index 1% high and 3% (34 cases); dielectric constant κ 3% low and 37% (76 cases); Tauc gap 13% low and 23% (31 cases, and 1 with no value). Over amorphous materials of all sorts, they were 1% high and 2% for 50 bond lengths, and 1% high and 13% for 53 coordination numbers. No formation energy or thermal conductivity was compared.", "properties": {"density": {"bar": "met", "least_change_taken_as_resolved": "12%"}, "Young's modulus": {"bar": "missed, with an error in a change of 21% (23% among films), against a bar of 11% and 64% for predicting no change", "least_change_taken_as_resolved": "26%"}, "refractive index": {"bar": "missed, with an error in a change of 4.1% among films, against a bar of 3.5% and 19% for predicting no change", "least_change_taken_as_resolved": "7%"}, "dielectric constant κ": {"bar": "missed, with an error in a change of 37% (45% among films), against a bar of 15% and 90% for predicting no change", "least_change_taken_as_resolved": "57%"}, "Tauc gap": {"bar": "missed, with an error in a change of 23%, against a bar of 9% and 39% for predicting no change", "least_change_taken_as_resolved": "26%"}, "mean bond length": {"bar": "missed, with an error in a change of 2.7% among films, against a bar of 2% and 22% for predicting no change", "least_change_taken_as_resolved": "4%"}, "mean coordination number": {"bar": "missed, with an error in a change of 13% (15% among films), against a bar of 10% and 69% for predicting no change", "least_change_taken_as_resolved": "17%"}}}, "atoms_in_the_cell": {"Hf": 18, "O": 67, "Si": 1, "Ta": 6, "Zr": 7}, "density_g_per_cm3": 8.175, "mean_coordination": 6.281, "mean_bond_length_angstrom": 2.078, "formation_energy_ev_per_atom": -3.543, "static_dielectric_constant": 20.598, "refractive_index": 2.121, "tauc_gap_ev": 4.966, "electronic_dielectric_constant": 4.352, "hse06_gap_between_levels_at_gamma_ev": 4.94, "failures": ["It gave no elastic constants. They came out unstable, which this method's noise can cause."], "structure_from_the_learned_potential": {"cubic_cell_side_angstrom": 10.741, "positions_angstrom": {"Hf": [[10.536, 7.136, 4.762], [6.405, 4.372, 10.084], [3.446, 6.285, 5.479], [3.109, 6.216, 9.718], [1.223, 6.059, 1.814], [6.414, 10.702, 9.366], [4.648, 4.387, 7.37], [0.811, 1.773, 7.593], [5.364, 2.097, 1.688], [0.71, 4.049, 4.534], [4.184, 9.41, 1.436], [3.786, 2.207, 5.125], [8.252, 4.672, 6.789], [10.009, 4.727, 10.106], [0.077, 9.385, 7.281], [0.691, 5.525, 7.381], [8.387, 0.687, 6.82], [6.625, 6.452, 4.604]], "O": [[2.932, 8.179, 5.992], [3.298, 2.057, 0.72], [6.352, 8.564, 5.21], [7.535, 5.917, 10.664], [10.136, 6.132, 0.765], [4.435, 0.107, 8.823], [7.811, 0.532, 4.894], [0.746, 3.947, 0.635], [10.643, 1.117, 0.341], [8.578, 7.138, 4.211], [6.606, 4.184, 8.04], [1.157, 5.467, 9.344], [4.263, 4.01, 9.369], [5.721, 9.575, 0.155], [2.955, 8.232, 9.037], [2.186, 4.773, 3.162], [8.797, 9.333, 6.965], [1.8, 10.609, 7.339], [7.691, 1.409, 8.69], [3.021, 5.388, 0.861], [8.402, 2.683, 6.444], [0.378, 9.086, 5.141], [6.889, 5.941, 2.68], [3.939, 10.668, 5.452], [2.526, 9.878, 0.384], [5.739, 1.769, 10.392], [4.106, 8.905, 3.347], [1.665, 10.731, 3.356], [7.137, 9.763, 2.857], [7.634, 6.7, 6.673], [5.3, 6.215, 9.551], [10.001, 0.563, 8.331], [4.599, 6.328, 3.834], [4.246, 3.026, 3.162], [1.731, 2.124, 4.963], [1.544, 7.49, 3.317], [1.006, 2.262, 2.604], [9.933, 5.182, 5.714], [7.79, 8.129, 0.975], [7.208, 4.491, 4.982], [7.168, 2.233, 2.466], [4.021, 2.39, 7.255], [1.454, 5.837, 5.418], [9.497, 5.317, 8.293], [10.349, 2.895, 9.007], [0.888, 3.595, 6.737], [8.38, 3.347, 10.51], [0.078, 7.399, 6.932], [6.556, 10.478, 7.223], [5.274, 5.987, 6.253], [9.644, 0.352, 2.842], [3.68, 4.166, 5.516], [4.808, 7.49, 0.995], [5.477, 4.102, 1.091], [0.497, 9.079, 9.282], [1.874, 1.893, 9.337], [8.216, 0.099, 0.133], [5.735, 1.757, 4.853], [5.164, 8.326, 7.59], [3.008, 5.699, 7.623], [1.801, 7.431, 0.315], [10.461, 5.577, 3.216], [7.156, 8.626, 9.102], [10.43, 0.729, 5.943], [9.793, 8.451, 2.345], [4.908, 0.317, 2.475], [9.871, 2.737, 4.17]], "Si": [[1.817, 8.786, 10.131]], "Ta": [[8.621, 9.829, 1.833], [9.183, 1.63, 9.913], [6.336, 7.579, 10.572], [1.375, 2.221, 0.811], [6.977, 8.431, 7.07], [0.218, 0.997, 4.041]], "Zr": [[4.178, 4.93, 2.448], [3.703, 9.638, 7.305], [5.862, 10.453, 4.341], [2.338, 9.133, 4.252], [7.718, 2.553, 4.323], [8.669, 6.635, 2.145], [3.851, 1.992, 9.374]]}}, "structure_relaxed_by_dft": {"cubic_cell_side_angstrom": 10.704, "positions_angstrom": {"Hf": [[10.483, 7.172, 4.691], [6.403, 4.295, 10.015], [3.372, 6.247, 5.372], [3.085, 6.171, 9.661], [1.243, 6.057, 1.82], [6.388, 10.657, 9.347], [4.603, 4.404, 7.324], [0.813, 1.797, 7.553], [5.352, 2.105, 1.693], [0.693, 4.04, 4.515], [4.171, 9.336, 1.426], [3.768, 2.192, 5.112], [8.226, 4.655, 6.76], [9.974, 4.716, 10.066], [0.071, 9.392, 7.263], [0.667, 5.556, 7.338], [8.341, 0.693, 6.807], [6.568, 6.42, 4.595]], "O": [[2.918, 8.143, 5.98], [3.308, 2.057, 0.734], [6.324, 8.531, 5.198], [7.526, 5.856, 10.609], [10.121, 6.105, 0.768], [4.417, 0.109, 8.815], [7.778, 0.515, 4.883], [0.754, 3.923, 0.645], [10.618, 1.103, 0.389], [8.509, 7.085, 4.184], [6.561, 4.169, 7.978], [1.143, 5.457, 9.316], [4.215, 4.02, 9.319], [5.697, 9.494, 0.144], [2.92, 8.204, 8.984], [2.239, 4.827, 3.201], [8.757, 9.306, 6.931], [1.802, 10.581, 7.34], [7.664, 1.394, 8.674], [3.006, 5.358, 0.839], [8.375, 2.672, 6.429], [0.38, 9.165, 5.074], [6.824, 5.845, 2.661], [3.895, 10.633, 5.423], [2.522, 9.869, 0.367], [5.734, 1.804, 10.34], [4.13, 8.891, 3.355], [1.717, 0.044, 3.292], [7.146, 9.706, 2.841], [7.576, 6.655, 6.643], [5.282, 6.194, 9.497], [9.979, 0.552, 8.33], [4.59, 6.364, 3.798], [4.262, 3.062, 3.153], [1.713, 2.074, 5.047], [1.582, 7.493, 3.326], [1.007, 2.325, 2.678], [9.871, 5.183, 5.665], [7.8, 8.06, 0.979], [7.146, 4.457, 4.979], [7.175, 2.243, 2.438], [4.002, 2.382, 7.222], [1.389, 5.848, 5.375], [9.46, 5.32, 8.259], [10.312, 2.886, 8.967], [0.85, 3.628, 6.708], [8.353, 3.325, 10.459], [0.049, 7.425, 6.836], [6.515, 10.441, 7.217], [5.204, 5.992, 6.205], [9.637, 0.314, 2.844], [3.629, 4.154, 5.493], [4.815, 7.415, 1.033], [5.465, 4.083, 1.043], [0.46, 9.029, 9.263], [1.851, 1.893, 9.33], [8.203, 0.056, 0.131], [5.703, 1.723, 4.804], [5.15, 8.291, 7.611], [2.955, 5.698, 7.566], [1.822, 7.42, 0.333], [10.436, 5.548, 3.203], [7.171, 8.579, 9.079], [10.377, 0.728, 5.978], [9.794, 8.345, 2.412], [4.928, 0.293, 2.409], [9.831, 2.69, 4.19]], "Si": [[1.801, 8.765, 10.094]], "Ta": [[8.638, 9.742, 1.827], [9.168, 1.595, 9.888], [6.332, 7.514, 10.523], [1.385, 2.206, 0.864], [6.96, 8.401, 7.058], [0.232, 0.961, 4.061]], "Zr": [[4.233, 4.971, 2.389], [3.688, 9.587, 7.295], [5.835, 10.385, 4.291], [2.361, 9.161, 4.262], [7.684, 2.533, 4.312], [8.627, 6.542, 2.137], [3.822, 1.991, 9.341]]}}, "run_times": ["melt and quench on the learned potential PET-MAD-S 1.6 (with VASP's single points, to correct its pressure), 6 runs (99 to 102 atoms): 4,873 to 5,594 s each on 4 vCPUs (AMD EPYC).", "r²SCAN+rVV10 relaxation in VASP, 6 runs (99 to 102 atoms): 258 to 950 s each on 16 vCPUs (AMD EPYC, Intel Xeon).", "r²SCAN response to a field in VASP, 4 runs (99 to 101 atoms): 1,761 to 1,991 s each on 16 vCPUs (AMD EPYC).", "r²SCAN+rVV10 force constants in VASP, 4 runs (99 to 101 atoms): 506 to 802 s each on 16 vCPUs (AMD EPYC, Intel Xeon).", "r²SCAN+rVV10 elastic constants in VASP, 5 runs (99 to 102 atoms): 724 to 1,713 s each on 16 vCPUs (AMD EPYC, Intel Xeon).", "HSE06 levels in VASP, 4 runs (99 to 101 atoms): 210 to 270 s each on 16 vCPUs (AMD EPYC).", "r²SCAN optical spectrum in VASP, 4 runs (99 to 101 atoms): 507 to 864 s each on 16 vCPUs (AMD EPYC, Intel Xeon).", "r²SCAN+rVV10 elastic constants in VASP, with no result: 1,006 s on 16 vCPUs (AMD EPYC)."]}